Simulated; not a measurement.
{"formula": "BaInNpBr6", "space_group": "P-31c", "property": "Mössbauer parameters", "of": {"nucleus": "237Np"}, "method": {"name": "r²SCAN", "program": "dft", "known_error": "In our tests its isomer shifts missed 6 measured ones by 6 mm/s on average, of a range of 92."}, "notes": ["The parameters are for atoms at rest. They are calculated with harder PAW data than usual. Velocities are for the γ ray of 59.54 keV. They are calculated without the U, on the structure and in the magnetic order that r²SCAN+U gave. The coupling is eQVzz, for the ground level's tabulated quadrupole moment Q of +3886 mb (Stone, IAEA, INDC(NDS)-0833, 2021).", "The isomer shift is against NpAl₂, from the density at the nucleus by a straight line that is fitted to the measured shifts of 6 sites. So few sites, of which only one is in a metal, make the known error itself unsure. The one of Np(VI) was missed by 16 mm/s when it was left out of the fit. We haven't compared this nucleus's calculated couplings with measured ones.", "Spin–orbit coupling is left out, which can move the gradients at and beside In and Np. In our tests it moved some heavy elements' by next to nothing, and Bi's in Bi₂Se₃ by over half.", "The gradients are those of the magnetic state, whose order, uneven filling of the orbitals or slight distortion can give a site a gradient or an asymmetry that the structure's symmetry forbids.", "The remaining notes are on the crystal's structure and ground state.", "The ground state's moments on neptunium are the spins alone, without the orbital moments that spin–orbit coupling brings. The real moments on neptunium, and their order, may be quite different, or they may vanish.", "r²SCAN+U can choose the wrong magnetic order, or give one to a crystal that really has none."], "caution": "The crystal's structure or ground state is in some doubt; see the notes after the results.", "values": {"sites": {"Np": {"isomer_shift_mm_per_s": 29, "quadrupole_coupling_mm_per_s": null}}}, "structure": {"cell": {"a": 8.086, "c": 13.142}, "sites": [["Ba", "2c", "1/3", "2/3", 0.25], ["In", "2b", 0, 0, 0], ["Np", "2d", "2/3", "1/3", 0.25], ["Br", "12i", 0.0292, 0.3695, 0.6274]], "relaxed_in": "r²SCAN+U (U = 1 eV on Np)", "starting_structure": "a calculated one from the Alexandria database"}, "ground_state": {"method": "r²SCAN+U", "program": "dft", "energy_above_hull_meV_per_atom": 71, "magnetic_order": "ferromagnetic", "kind_of_order_is_decided_in_this_method": false}, "notes_on_the_results": {"notes": ["At Np the calculation gives a quadrupole coupling eQVzz of +19.44 mm/s, from Vzz = +9.93 along c and η = 0, with Vzz in 10²¹ V/m².", "No quadrupole coupling is given as a value, since the f shell may be partly filled, and this calculation can't be relied on for which of its orbitals are filled.", "No hyperfine field is given, since at Np it usually comes mostly from the 5f electrons' orbital moment, which needs spin–orbit coupling.", "The remaining notes are on the crystal's structure and ground state.", "The magnetic order is undecided, since the lowest states are too close to rank with confidence. The spins lie 8.1 Å or more apart and hardly couple, so they would be paramagnetic at all but the lowest temperatures.", "The gap depends on the order: in r²SCAN+U and on the same k-points, another state, with opposed spins and no net moment, has a gap that is 0.08 eV wider.", "The electrons with a U may settle in several states, and this is the lowest that a search found in this cell."]}, "run_times": {"this_property": ["r²SCAN single point (18 atoms, 18 k-points, spin-polarised): 79 s on 4 vCPUs (Intel Xeon).", "r²SCAN single point (18 atoms, 75 k-points, spin-polarised): 54 s on 16 vCPUs (Intel Xeon).", "r²SCAN single point with electric field gradients (18 atoms, 75 k-points, spin-polarised, 800 eV cutoff): 1.8 min on 16 vCPUs (Intel Xeon).", "Together these used 48 vCPU-minutes."]}}